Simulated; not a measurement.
{"formula": "K2CdBiH", "space_group": "P2_1/m", "property": "effective masses", "method": {"name": "r²SCAN+rVV10 without spin–orbit coupling or phonons, as the bare bands' conductivity masses, averaged over each edge's carriers at 300 K", "program": "The DFT code and BoltzTraP2 26.3.1", "known_error": "Without spin–orbit coupling, masses in compounds of Tl, Pb, Bi, Po or At can be far off, and in our tests on two lead chalcogenides were about four times the measured ones or more."}, "notes": ["A carrier's mass is the harmonic mean over directions.", "The distance to the next band is the least at one k-point, among the states within 0.1 eV of the edge.", "Spin–orbit coupling on its heavy atoms can change the masses markedly.", "Values are capped at 50 mₑ. A heavier mass is only rough, and the interpolation's noise can make it far too light.", "Coordinates of k are in the reciprocal axes of the conventional cell.", "The remaining notes are on the crystal's structure and ground state.", "The ground state's two gaps alone don't show whether spin–orbit coupling has inverted the bands.", "Without spin–orbit coupling, the gap in r²SCAN+rVV10 of a compound of Pb, Bi or Po can be far wider than the real one, as it is in PbTe and Bi₂Te₃.", "With spin–orbit coupling a gap in r²SCAN+rVV10 is usually too narrow, unless the bands are inverted, so it needn't be nearer the real one than the gap without."], "caution": "The crystal's structure or ground state is in some doubt; see the notes after the results.", "structure": {"cell": {"a": 7.487, "b": 4.887, "c": 8.422, "beta": 108.21}, "sites": [["K", "2e", 0.1289, 0.25, 0.3679], ["K", "2e", 0.2479, 0.25, 0.9508], ["Cd", "2e", 0.5839, 0.25, 0.6814], ["Bi", "2e", 0.6392, 0.25, 0.3265], ["H", "2e", 0.8339, 0.25, 0.8368]], "relaxed_in": "r²SCAN+rVV10", "starting_structure": "a calculated one from the Alexandria database"}, "values": {"electron_mass_mₑ": 0.25, "electron_masses_by_direction_mₑ": {"along b": 0.1, "at 20° from the normal to the bc plane": 0.55, "at 20° from c": 2.7}, "electron_density_of_states_mass_mₑ": 0.61, "effective_density_of_conduction_states_at_300_K_per_cm3": 1.2e+19, "conduction_bottom_at": "zone-boundary point k = (0.5, 0, 0)", "distance_to_the_next_conduction_band_eV": 0.79, "hole_mass_mₑ": 0.41, "hole_masses_by_direction_mₑ": {"along b": 0.14, "along a": 18, "normal to the ab plane": "over 50"}, "hole_density_of_states_mass_mₑ": 2.8, "effective_density_of_valence_states_at_300_K_per_cm3": 1.2e+20, "valence_top_at": "zone-boundary point k = (0, 0, 0.5)", "distance_to_the_next_valence_band_eV": 0.13}, "ground_state": {"method": "r²SCAN+rVV10", "program": "dft", "energy_above_hull_meV_per_atom": 7, "magnetic_order": "none"}, "notes_on_the_results": {"notes": ["Holes, whose edge lies at the zone-boundary point k = (0, 0, 0.5): 0.14 mₑ along b, 17.5 along a and 160 normal to the ab plane, with a harmonic mean of 0.41. Their density-of-states mass, with all bands and valleys, is 2.84 mₑ. At the edge's own wavevector, the next band lies 0.31 eV lower. Among the states within 0.1 eV of the edge, that vertical distance falls to about 0.13 eV.", "The remaining notes are on the crystal's structure and ground state.", "The crystal's relaxation moved far from the starting structure."]}, "run_times": {"this_property": ["r²SCAN+rVV10 single point with band energies, 6 runs (10 atoms, 80 k-points): from 4 s (bands at 56 k-points) to 20 s (bands at 256 k-points) on 16 vCPUs, summing to 76 s.", "BoltzTraP2, band interpolation and Boltzmann transport (10 atoms, 3 bands, 798 irreducible k-points): 22 s on 4 vCPUs (AMD EPYC).", "Together these used 22 vCPU-minutes."]}}